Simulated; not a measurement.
{"formula": "RbTa3O6(TeO3)2", "space_group": "Pbcm", "property": "refractive index and optical absorption", "method": {"name": "r²SCAN by independent particles, moved to HSE06's gap, without excitons, local fields, phonons or spin–orbit coupling", "program": "dft", "known_error": "In our tests on 54 crystals with direct gaps over 1.2 eV, it missed the refractive index measured below the gap by 3% on average, while Abbe numbers were about a quarter too high, and absorption near the edge was often only half the measured."}, "notes": ["If p, d or f levels of Te form a band edge, spin–orbit coupling mixes them, which can brighten a weak or forbidden transition, though not one that parity forbids, and can shrink the spread between polarisations.", "The onsets share the error of HSE06's gap. In our tests on 35 oxides of early transition metals to which it gave over 4 eV, HSE06's gap was always wider than the measured one, mostly an edge of absorption, by 1.0 eV on average.", "Coordinates of k are in the reciprocal axes of the conventional cell.", "The remaining notes are on the crystal's structure and ground state.", "In a wide-gap oxide of Ti, V, Nb, Ta, Mo or W, the gap in r²SCAN is typically 0 to 15% below the measured edge of absorption, by our tests."], "values": {"refractive_index_at_long_wavelengths": 2.05, "electronic_permittivity": 4.2, "refractive_index_at_589_nm": 2.1, "refractive_index_at_589_nm_by_polarisation": {"along a": 2.14, "along b": 2.03, "along c": 2.13}, "birefringence_at_long_wavelengths": 0.099, "birefringence_at_589_nm": 0.109, "abbe_number": 27, "onset_of_direct_absorption_at_1_per_μm_eV": 4.83, "onset_above_band_gap_eV": 0.47, "onset_of_direct_absorption_at_10_per_μm_eV": 5.26, "direct_absorption_at_589_nm_per_μm": 0, "efficiency_of_an_ideal_solar_cell_0.5_μm_thick_by_direct_absorption_percent": 0.0}, "structure": {"cell": {"a": 3.949, "b": 15.041, "c": 17.612}, "sites": [["Rb", "4d", 0.2149, 0.0749, 0.25], ["Ta", "4d", 0.2607, 0.7939, 0.25], ["Ta", "8e", 0.2543, 0.6505, 0.0695], ["Te", "8e", 0.3754, 0.0869, 0.5971], ["O", "4c", 0.7054, 0.25, 0], ["O", "4d", 0.2105, 0.3007, 0.25], ["O", "8e", 0.2149, 0.1459, 0.0675], ["O", "8e", 0.2855, 0.5682, 0.5237], ["O", "8e", 0.293, 0.708, 0.1679], ["O", "8e", 0.2958, 0.6042, 0.6737], ["O", "8e", 0.2966, 0.5309, 0.127]], "relaxed_in": "r²SCAN", "starting_structure": "a calculated one from the Materials Project"}, "ground_state": {"method": "r²SCAN", "program": "dft", "energy_above_hull_meV_per_atom": 0, "magnetic_order": "none"}, "notes_on_the_results": {"notes": ["Every transition is moved up by 0.98 eV, which makes the least direct gap 4.48 eV, as in HSE06. The band gap in HSE06 is 4.36 eV, and without phonons nothing is absorbed between the two.", "The transition across r²SCAN's least direct gap, at the zone-boundary point k = (0.5, 0, 0), is forbidden or nearly so: its Kane energy 2|p|²/m is under 0.01 eV. The first transition at that point whose mean Kane energy is 1 eV or more lies 1.03 eV higher.", "Direct absorption that is under 1 per μm, but can still matter in a thick piece, begins at the least direct gap of 4.48 eV.", "Some polarisation reaches 1 per μm at 4.61 eV, and at 4.92 eV all of them do, a spread of 0.31 eV. By axis, it is first reached at 4.61 eV along a, 4.79 eV along b and 4.86 eV along c.", "Up to 11 eV, the mean ε₂, smoothed by 0.1 eV, has a peak of 6.6 at 7.0 eV.", "Spin–orbit coupling, which is left out, narrows the band gap by 0.06 eV, but hardly changes the least direct one."]}, "run_times": {"this_property": ["HSE06 single point with band energies (72 atoms, 6 k-points, bands at 7 k-points): 46 s on 32 vCPUs (AMD EPYC).", "r²SCAN single point with independent-particle optics (72 atoms, 16 k-points, 4-point k-mesh for the optics, 584 bands, k·p interpolation between the k-points): 4.1 min on 16 vCPUs (Intel Xeon).", "r²SCAN single point with independent-particle optics (72 atoms, 16 k-points, 1 k-point for the optics, 185 empty bands): 1.7 min on 16 vCPUs (Intel Xeon).", "Together these used 2.0 vCPU-hours."]}}